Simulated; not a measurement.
{"formula": "TlGa3I8", "space_group": "C2/m", "property": "relaxed structure and formation energy", "method": {"name": "r²SCAN+rVV10", "program": "our DFT code"}, "notes": ["The values with spin–orbit coupling rest on a further run, with no atom moved. All the others leave it out. In our tests on six compounds, our DFT code and VASP differed by 0.01 eV per atom on average in the coupling's effect on the formation energy.", "The hull is built from a list of measured and predicted phases of these elements, in the same method. Most of those were relaxed by a learned potential and then loosely by DFT, which in a few left the potential's cell as it was.", "Without spin–orbit coupling, which lowers free atoms of Tl, Pb, Bi and Po, the cohesive energy is too high.", "A label such as Ga1 counts that element's sites, in the structure's order.", "The formation energy is relative to hcp Tl, α-Ga and solid I₂.", "Our list of phases has no other structure of this formula, so none was compared.", "Without spin–orbit coupling, the gap in r²SCAN+rVV10 of a halide of Tl or Pb is typically about 10% too narrow."], "caution": "Some of these results are doubtful; see the notes after them.", "structure": {"cell": {"a": 11.507, "b": 8.35, "c": 10.68, "beta": 93.51}, "sites": [["Tl", "2a", 0, 0, 0], ["Ga", "2c", 0, 0, 0.5], ["Ga", "4i", 0.4043, 0, 0.7398], ["I", "4i", 0.28, 0, 0.5345], ["I", "4i", 0.304, 0, 0.9461], ["I", "8j", 0.0377, 0.2512, 0.7391]], "relaxed_in": "r²SCAN+rVV10", "before_relaxation": {"source": "a calculated one from the Alexandria database", "space_group": "C2/m", "cell": {"a": 12.647, "b": 8.708, "c": 10.571, "beta": 91.13}, "sites": [["Tl", "2a", 0, 0, 0], ["Ga", "2c", 0, 0, 0.5], ["Ga", "4i", 0.3756, 0, 0.7406], ["I", "4i", 0.2583, 0, 0.5393], ["I", "4i", 0.2795, 0, 0.9525], ["I", "8j", 0.0016, 0.2605, 0.7349]]}}, "values": {"formation_energy_eV_per_atom": -0.513, "energy_above_hull_meV_per_atom": 62, "cohesive_energy_eV_per_atom": 2.44, "band_gap_eV": 1.96, "gap_is_direct": false, "least_direct_gap_eV": 1.98, "density_g_per_cm3": 4.63, "volume_Å3_per_atom": 42.67, "magnetic_order": "none", "formation_energy_with_spin_orbit_eV_per_atom": -0.487, "band_gap_with_spin_orbit_eV": 1.88, "least_direct_gap_with_spin_orbit_eV": 1.89, "dimensions_of_bonding": 3, "is_polar": false, "nearest_neighbours_Å": {"Ga–I": 2.54, "Tl–I": 3.54}, "neighbours": {"Tl": "6 I (4 at 3.54 and 2 at 3.58 Å)", "Ga1": "6 I (2 at 3.22 and 4 at 3.31 Å) [GaI₆ octahedron, angles 79 to 101°]", "Ga2": "4 I (1 at 2.54, 1 at 2.55 and 2 at 2.58 Å) [GaI₄ tetrahedron, angles 107 to 119°]", "I1": "2 Ga at 2.54 and 3.22 Å (127° apart)", "I2": "1 Ga at 2.55 Å and 1 Tl at 3.58 Å (Ga–I–Tl 130°)", "I3": "2 Ga at 2.58 and 3.31 Å and 1 Tl at 3.54 Å"}, "lowest_mixture_of_other_formulas": [{"formula": "TlGaI3", "space_group": "P2_1/c", "share_of_atoms": 0.417, "formation_energy_eV_per_atom": -0.645, "structure_is_from": "Alexandria"}, {"formula": "GaI3", "space_group": "P2_1/c", "share_of_atoms": 0.333, "formation_energy_eV_per_atom": -0.543, "structure_is_from": "the Materials Project"}, {"formula": "GaI2", "space_group": "C2/m", "share_of_atoms": 0.25, "formation_energy_eV_per_atom": -0.499, "structure_is_by_analogy": true}], "energy_above_that_mixture_meV_per_atom": 62}, "notes_on_the_results": {"notes": ["DFT reaches this structure both by itself and after a learned potential has taken the relaxation's first steps. No distortion of lower symmetry was looked for, except any that an order of spins or orbitals brings, so the crystal may be unstable against one.", "The crystal's relaxation moved far from the starting structure.", "Through its 6 I, Tl shares edges with 2 Ga, and corners with 6 Ga. Through its 6 I, Ga1 shares edges with 2 Tl, and corners with 6 Ga (Ga–I–Ga 118 to 127°). Through its 4 I, Ga2 shares corners with 3 Tl and 3 Ga (Ga–I–Ga 118 to 127°).", "The GaI₂ in the mixture lies 15 meV per atom below a measured form, which is in space group R3c (COD 1537330).", "No moments survive from a start with parallel spins.", "The band gap is indirect, from a point near k = (0, 0.25, 0) to Γ. At their nearest, the two edges' k-points lie 0.19 Å⁻¹ apart. The least direct gap lies at Γ. Here k is in the reciprocal axes of the conventional cell."], "on_the_method": {"known_error": "On compounds with a large volume per atom in our tests, it missed measured formation enthalpies by 0.06 eV per atom and volumes by 1.7% on average. Its competing phases and elements may have used any of our builds. Put on one zero, their energies agreed within 0.13 meV per atom in nine of ten, but about one magnetic run in fifty ended in another state."}}, "run_times": {"relaxation_and_ground_state": ["The learned potential PET-MAD, first guess at the structure, which DFT may not use (12 atoms): 11 s on 4 vCPUs (AMD EPYC).", "Our DFT code, r²SCAN+rVV10 single point, 3 runs (12 atoms): from 16 s (16 k-points) to 31 s (18 k-points, spin-polarised) on 4 vCPUs (Intel Xeon), summing to 76 s.", "Our DFT code, r²SCAN+rVV10 relaxation, 4 runs (12 atoms): from 6 s (16 k-points, 8 steps) to 16 s (16 k-points, 5 steps) on 16 vCPUs, summing to 44 s.", "Our DFT code, r²SCAN+rVV10 single point with band energies, 2 runs (12 atoms, 24 k-points): 6 s (bands at 55 k-points) and 9 s (bands at 21 k-points) on 16 vCPUs.", "Our DFT code, r²SCAN+rVV10+SOC single point with band energies (12 atoms, 16 k-points, bands at 12 k-points): 35 s on 16 vCPUs (Intel Xeon).", "Together these used 31 vCPU-minutes."]}}